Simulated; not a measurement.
{"formula": "Ba2Pd6CuP", "space_group": "R-3m", "property": "relaxed structure and formation energy", "method": {"name": "r²SCAN", "program": "dft", "known_error": "On alloys and other crystals with few anions or none in our tests, it missed measured formation enthalpies by 0.05 eV per atom and volumes by 1.5% on average. Its competing phases and elements may have used any of our builds. Put on one zero, their energies agreed within 0.13 meV per atom in nine of ten, but about one magnetic run in fifty ended in another state."}, "notes": ["A learned potential took the relaxation's first steps, and DFT finished it. No distortion of lower symmetry was looked for, except any that an order of spins or orbitals brings, so the crystal may be unstable against one.", "The hull is built from a list of measured and predicted phases of these elements, in the same method. Most of those were relaxed by a learned potential and then loosely by DFT, which in a few left the potential's cell as it was.", "In our tests the cohesive energies of 22 transition metals missed by 0.4 eV per atom on average, and a compound carries its elements' errors in proportion.", "The states at the Fermi level are averaged over about 0.1 eV.", "Our list of phases has no other structure of this formula, so none was compared."], "values": {"formation_energy_eV_per_atom": -0.548, "energy_above_hull_meV_per_atom": 89, "cohesive_energy_eV_per_atom": 4.14, "band_gap_eV": 0.0, "states_at_fermi_level_per_eV_per_atom": 0.16, "unenhanced_sommerfeld_coefficient_mJ_per_K2_per_mol_of_atoms": 0.37, "density_g_per_cm3": 8.13, "volume_Å3_per_atom": 20.59, "magnetic_order": "none", "dimensions_of_bonding": 3, "is_polar": false, "nearest_neighbours_Å": {"Pd–P": 2.36, "Pd–Cu": 2.48, "Ba–Pd": 3.16}, "neighbours": {"Ba": "12 Pd (3 at 3.16, 3 at 3.34 and 6 at 3.61 Å) and 1 Cu at 3.18 Å", "Pd": "1 P at 2.36 Å, 1 Cu at 2.48 Å, 4 Pd (2 at 2.77 and 2 at 2.85 Å) and 4 Ba (1 at 3.16, 1 at 3.34 and 2 at 3.61 Å)", "Cu": "6 Pd at 2.48 Å and 2 Ba at 3.18 Å", "P": "6 Pd at 2.36 Å"}, "lowest_mixture_of_other_formulas": [{"formula": "BaPd3P", "space_group": "I4_1md", "share_of_atoms": 0.417, "formation_energy_eV_per_atom": -0.837, "structure_is_from": "OQMD"}, {"formula": "BaPd3Cu2", "space_group": "P6/mmm", "share_of_atoms": 0.3, "formation_energy_eV_per_atom": -0.383, "structure_is_from": "Alexandria"}, {"formula": "Ba2Pd8P", "space_group": "Amm2", "share_of_atoms": 0.183, "formation_energy_eV_per_atom": -0.593, "structure_is_by_analogy": true}, {"formula": "BaPd2", "space_group": "Fd-3m", "share_of_atoms": 0.1, "formation_energy_eV_per_atom": -0.648, "structure_is_from": "the Materials Project"}], "energy_above_that_mixture_meV_per_atom": 89}, "structure": {"cell": {"a": 6.835, "c": 15.269}, "sites": [["Ba", "6c", 0, 0, 0.2082], ["Pd", "18h", 0.1351, 0.8649, 0.6136], ["Cu", "3a", 0, 0, 0], ["P", "3b", 0, 0, 0.5]], "relaxed_in": "r²SCAN", "before_relaxation": {"source": "a calculated one from the Alexandria database", "space_group": "R-3m", "cell": {"a": 6.917, "c": 15.467}, "sites": [["Ba", "6c", 0, 0, 0.2092], ["Pd", "18h", 0.1353, 0.8647, 0.6122], ["Cu", "3a", 0, 0, 0], ["P", "3b", 0, 0, 0.5]]}}, "notes_on_the_results": {"notes": ["The formation energy is relative to bcc Ba, fcc Pd (ferromagnetic in r²SCAN, unlike the real metal; the moments lower that metal by about 10 meV per Pd atom), fcc Cu and black P (measured enthalpies usually start from red P or else from white P, which lies higher).", "No lower state came from starting with parallel spins.", "It has no gap, as the valence and conduction bands overlap, by at least 0.25 eV."]}, "run_times": {"relaxation_and_ground_state": ["The learned potential PET-MAD, first guess at the structure, which DFT may not use (10 atoms): 7 s on 4 vCPUs (AMD EPYC).", "r²SCAN single point, 5 runs (10 atoms): from 9 s (175 k-points, light settings) to 19 s (8×8×8 k-mesh) on 4 vCPUs (Intel Xeon), summing to 66 s.", "r²SCAN relaxation (10 atoms, 6×6×6 k-mesh, 4 steps): 15 s on 16 vCPUs (Intel Xeon).", "r²SCAN single point with band energies, 2 runs (10 atoms, 6×6×6 k-mesh): 12 s (bands at 116 k-points) and 13 s (bands at 419 k-points) on 16 vCPUs (Intel Xeon).", "r²SCAN single point with band energies, 2 runs (10 atoms, 6×6×6 k-mesh): 16 s (bands at 41 k-points) and 18 s (bands at 36 k-points) on 4 vCPUs (Intel Xeon).", "Together these used 18 vCPU-minutes."]}}